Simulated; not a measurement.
{"film": "amorphous AlN", "gas": "Ar", "method": "Plane-wave PAW DFT in VASP 6.6.1, at Γ, in fixed periodic cells with one neutral molecule or atom of the gas. The learned potential PET-MAD-S 1.6, with D3, proposed the sites and paths, and chose the optimiser's steps. Any structure here was then relaxed on r²SCAN+rVV10's own forces, with a cutoff of 400 eV and VASP's standard PAW datasets for most non-metals. Those settings also gave the vibrations, and leave multiple bonds such as N₂'s about 1% too long. Energies are single points at those structures, with more accurate datasets and a cutoff of 600 eV, in r²SCAN+rVV10, rev-vdW-DF2, PBE0-D3(BJ) and r²SCAN. The last lacks long-range dispersion, and any of them may prefer another site or path than the first's. Spin is assumed to be absent. Energies have no zero-point or thermal term, unless they say so.", "cells": "The film is modelled by 6 periodic cells, with no surface, which were chosen from 12 for a low energy and a wide gap. First the learned potential PET-MAD-S 1.6 quenched them from the melt at a median of about 100 K/ps, with springs to keep hot anions from pairing. r²SCAN, in an earlier build of our DFT code, then aged each by keeping whichever of over 100 local disturbances lowered it, and r²SCAN+rVV10 relaxed it to zero stress. This case tried 5 of them, with their atoms relaxed again in VASP.", "check_against_measurements": "This case has no verdict of its own. r²SCAN+rVV10's medians, with zero-point energy, were compared with measurements by marks that were set beforehand. For He, Ne, H₂, O₂, Ar and N₂ in plain, melt-quenched amorphous SiO₂ they're 0.07 eV from silica glass's heats of solution on average, and five bind too strongly. That passes the mark of 0.1 eV, but is 64% of their mean size, so it shows little more than that they're small. SiO₂ of ordinary density that was built by bond switching does the same.", "known_errors": "These are in r²SCAN+rVV10, with percentages of the values' mean size. A case's cells scatter by 0.12 eV (33%) on average, as a standard deviation, so a median of five is itself rough. In cells of 22 films, nearly all of light elements, eight k-points, relaxing at the final settings, or single points in a second code (our DFT code) each moved the value by at most 0.006 eV (under 2%) on average, as did eight copies of the cell with one molecule, in the learned potential. A harder search from another seed found a site more than 0.05 eV lower in 1 of 30 cells, by 0.38 eV (57% of that one).", "film_alone": {"atoms_in_a_cell": {"Al": 54, "N": 54}, "density_g_per_cm3": 3.12, "median_gap_at_Γ_eV": {"r²SCAN+rVV10": 2.69, "rev-vdW-DF2": 2.27, "PBE0-D3(BJ)": 4.21, "r²SCAN": 2.74}}, "definitions": "A cell's energy of solution is that of moving one molecule or atom from the vacuum to the lowest site found in that cell, and is negative where it binds. The gas has to stay whole, with no new covalent bond, though it may bind to a metal's ion, and H₂O, NH₃, HF and H₂ to any cation. The potential relaxed it from dozens of starts in each cell, and r²SCAN+rVV10 from the lowest few of those. A real film also has rare sites that cells so small lack, which could hold the first of a gas more tightly. The gas's vibrations are harmonic, with the film held. One whose force constant is negative or under 0.05 eV/Å² is listed as soft, and is raised to that wherever it's used. The film's strain energy is that of its atoms as they stand, with the gas taken away, minus the relaxed film's. Two of the film's atoms count as bonded up to 0.33 Å beyond their covalent radii's sum, but not a metal to a metal, Si or Ge, nor two cations that only share an edge. A bond is listed as broken or made only if their distance also changes by more than 0.5 Å.", "cells_with_a_value": 5, "median_energy_of_solution_eV": {"r²SCAN+rVV10": 2.74, "rev-vdW-DF2": 2.76, "PBE0-D3(BJ)": 2.54, "r²SCAN": 3.03}, "methods_with_dispersion_agree": {"on_the_sign": true, "spread_eV": 0.22, "as_a_percent_of_r²SCAN+rVV10's": 8}, "r²SCAN+rVV10's_median_with_the_gas's_zero-point_energy_eV": 2.78, "by_cell": {"cell 1": {"energy_above_the_free_gas_eV": {"r²SCAN+rVV10": 2.97, "rev-vdW-DF2": 3.41, "PBE0-D3(BJ)": 2.69, "r²SCAN": 3.19}, "r²SCAN+rVV10": {"zero-point_energy_above_the_free_gas's_eV": 0.04, "gas's_wavenumbers_per_cm": [140, 180, 270], "nearest_contacts_Å": "Ar···Al 2.52, Ar···Al 2.60, Ar···Al 2.71, Ar···N 2.73, Ar···N 2.81, Ar···N 2.84", "gas's_Bader_charge": -0.14, "from_its_centre_to_the_untouched_film's_nearest_atom_Å": 0.78, "film's_largest_move_Å": "N 2.04", "film's_strain_energy_eV": 1.53, "part_of_that_which_stays_once_the_film_is_relaxed_without_the_gas_eV": 1.23, "film's_bonds_changed": {"broken": {"Al–N": 3}, "made": {"Al–N": 5}}, "film's_atoms_within_4_Å_of_that_centre": "Al 0.32 -0.63 2.42; Al -0.26 2.57 -0.29; Al 0.42 -1.36 -2.31; N 1.79 -1.33 1.57; N -0.97 -0.11 -2.63; N -1.66 -0.56 2.24; Al -2.36 0.63 -1.50; N -1.98 2.15 -0.51; N 0.86 2.30 -1.67; Al 2.36 1.24 -1.53; N -2.97 -0.90 -0.66; N 2.11 -0.43 -2.38; Al -2.59 -1.67 1.01; N 0.88 -2.87 -1.25; N 3.04 1.23 0.21; N 0.41 3.06 1.28; Al -0.03 1.47 -3.01; Al 2.03 2.14 1.61; Al 3.28 -0.56 0.74; Al 1.97 -2.76 0.36; N 1.51 0.89 2.97; N -1.56 -3.25 0.86; Al -0.76 -3.72 -0.84"}}, "cell 2": {"energy_above_the_free_gas_eV": {"r²SCAN+rVV10": 1.63, "rev-vdW-DF2": 1.7, "PBE0-D3(BJ)": 1.49, "r²SCAN": 1.93}, "r²SCAN+rVV10": {"zero-point_energy_above_the_free_gas's_eV": 0.04, "gas's_wavenumbers_per_cm": [160, 200, 250], "nearest_contacts_Å": "Ar···Al 2.58, Ar···Al 2.66, Ar···N 2.70, Ar···N 2.77, Ar···N 2.78, Ar···Al 2.82", "gas's_Bader_charge": -0.12, "from_its_centre_to_the_untouched_film's_nearest_atom_Å": 2.49, "film's_largest_move_Å": "N 0.15", "film's_strain_energy_eV": 0.21, "film's_bonds_changed": "none", "film's_atoms_within_4_Å_of_that_centre": "Al 0.59 0.77 2.39; Al -1.00 -2.27 -0.96; N 0.54 -1.84 -1.90; N 0.13 -1.05 2.56; N -2.16 1.64 -0.58; Al 2.20 -1.53 -0.90; Al -2.02 0.44 -1.93; Al 2.21 1.84 -0.29; Al -2.30 1.28 1.29; N 1.78 1.84 1.53; N 0.72 2.72 -1.05; N -0.86 1.91 2.24; N 2.94 0.26 -0.97; N -2.52 -1.30 -1.41; N -0.55 0.90 -3.13; N -0.66 -3.22 0.59; N -2.97 -0.43 1.54; Al -1.11 3.11 -0.79; N 2.30 -2.40 0.82; Al 0.52 -0.66 -3.38; Al -0.84 -2.69 2.37; Al 1.73 -2.05 2.60; Al 0.33 3.42 1.84; Al -3.82 -0.82 -0.02; Al 0.37 2.66 -2.85"}}, "cell 3": {"energy_above_the_free_gas_eV": {"r²SCAN+rVV10": 2.2, "rev-vdW-DF2": 2.16, "PBE0-D3(BJ)": 2.02, "r²SCAN": 2.51}, "r²SCAN+rVV10": {"zero-point_energy_above_the_free_gas's_eV": 0.04, "gas's_wavenumbers_per_cm": [170, 210, 270], "nearest_contacts_Å": "Ar···N 2.60, Ar···N 2.67, Ar···Al 2.69, Ar···Al 2.77, Ar···N 2.79, Ar···Al 2.89", "gas's_Bader_charge": -0.13, "from_its_centre_to_the_untouched_film's_nearest_atom_Å": 1.99, "film's_largest_move_Å": "N 0.71", "film's_strain_energy_eV": 0.36, "film's_bonds_changed": {"made": {"Al–N": 1}}, "film's_atoms_within_4_Å_of_that_centre": "N -2.18 -1.12 -0.88; N 2.49 0.26 -0.94; Al -0.78 2.56 0.33; Al 1.26 1.29 -2.11; N -1.29 -1.23 2.14; Al 0.93 1.01 2.55; N 1.83 -0.97 2.04; Al -0.99 -0.81 -2.63; N 0.72 2.70 -0.90; Al -1.90 -2.18 0.66; N -0.66 1.95 2.14; Al 0.31 -2.16 2.03; Al 2.14 -1.57 -1.39; Al 2.89 0.18 0.85; N -2.28 1.98 -0.75; Al -1.92 0.45 2.55; N -0.35 0.89 -3.10; N 2.23 1.82 1.55; Al -3.29 0.43 -0.44; N 0.62 -1.89 -2.74; N -0.37 -3.41 0.86; Al -1.67 2.13 -2.53; N 2.37 -2.92 -0.10; N -3.50 0.41 1.46; Al 2.21 3.16 0.13"}}, "cell 4": {"energy_above_the_free_gas_eV": {"r²SCAN+rVV10": 3.35, "rev-vdW-DF2": 3.34, "PBE0-D3(BJ)": 3.13, "r²SCAN": 3.65}, "r²SCAN+rVV10": {"zero-point_energy_above_the_free_gas's_eV": 0.04, "gas's_wavenumbers_per_cm": [170, 200, 330], "nearest_contacts_Å": "Ar···N 2.46, Ar···Al 2.47, Ar···Al 2.63, Ar···Al 2.63, Ar···N 2.64, Ar···N 2.72", "gas's_Bader_charge": -0.15, "from_its_centre_to_the_untouched_film's_nearest_atom_Å": 2.19, "film's_largest_move_Å": "N 0.28", "film's_strain_energy_eV": 0.58, "film's_bonds_changed": "none", "film's_atoms_within_4_Å_of_that_centre": "N 2.22 -0.64 -0.86; Al -1.39 0.22 2.02; Al 0.95 -1.18 -2.15; Al -0.24 2.62 0.18; N -2.58 -0.26 0.53; N -0.12 -1.26 2.40; N -0.48 1.87 2.00; N -1.25 2.13 -1.39; N -0.76 -2.03 -1.85; Al 2.13 1.04 -1.67; N 1.49 2.42 -0.59; Al -2.63 0.77 -1.17; Al -2.25 -1.93 -0.63; Al 2.55 -1.90 0.51; Al 1.48 -0.36 2.86; Al -0.03 -2.89 1.56; N 1.07 0.39 -3.16; Al -0.22 1.86 -3.05; N 2.38 1.25 2.38; Al 2.67 2.31 0.90; N 1.28 -3.44 0.19; N -1.63 -3.25 0.66; Al 0.26 -3.48 -1.46; N -2.91 -0.58 -2.48"}}, "cell 5": {"energy_above_the_free_gas_eV": {"r²SCAN+rVV10": 2.74, "rev-vdW-DF2": 2.76, "PBE0-D3(BJ)": 2.54, "r²SCAN": 3.03}, "r²SCAN+rVV10": {"zero-point_energy_above_the_free_gas's_eV": 0.04, "gas's_wavenumbers_per_cm": [180, 220, 260], "nearest_contacts_Å": "Ar···Al 2.47, Ar···N 2.55, Ar···Al 2.63, Ar···N 2.69, Ar···N 2.80, Ar···N 2.80", "gas's_Bader_charge": -0.14, "from_its_centre_to_the_untouched_film's_nearest_atom_Å": 1.45, "film's_largest_move_Å": "Al 1.68", "film's_strain_energy_eV": 0.98, "film's_bonds_changed": {"broken": {"Al–N": 5}, "made": {"Al–N": 5}}, "film's_atoms_within_4_Å_of_that_centre": "Al -0.71 -2.26 -0.70; N 1.51 1.99 -0.52; Al 0.14 0.07 2.62; N 0.81 -1.92 -1.69; N 0.77 -1.72 2.07; N -1.61 2.07 -0.98; N -2.09 -1.35 -1.53; Al -1.91 2.05 0.90; Al -1.93 0.53 -2.19; N -1.50 0.97 2.39; N 1.72 1.00 2.30; Al -1.04 -2.18 2.00; Al 0.18 2.96 -1.18; Al 2.45 -0.76 1.91; Al 0.74 -0.74 -3.18; Al 2.36 2.20 1.10; Al 2.38 -2.28 -0.88; N -2.71 -1.41 1.58; N -0.58 0.59 -3.51; N 3.33 -1.36 0.43; N -1.04 -3.49 0.65; Al -3.46 -1.42 -0.19; Al 3.12 2.12 -1.26"}}}, "notes_on_the_results": {"doubts": ["At cell 5's lowest site, the film has settled 0.21 eV below its first form, even with the gas taken out, so that energy counts from the settled film."]}, "run_times": ["r²SCAN+rVV10 relaxation and vibrations of the free gas, in VASP (1 atoms): 98 s on 16 vCPUs (Intel Xeon).", "single points in r²SCAN+rVV10, then rev-vdW-DF2, then r²SCAN, then PBE0-D3(BJ), in VASP, 17 runs (1 to 109 atoms): 177 to 1,348 s each on 16 vCPUs (AMD EPYC, Intel Xeon).", "r²SCAN+rVV10 relaxation of the film alone, in VASP, 14 runs (108 atoms): 91 to 507 s each on 16 vCPUs (AMD EPYC, Intel Xeon).", "the search for sites and paths with the learned potential PET-MAD-S 1.6, 5 runs (109 atoms): 9,532 to 11,264 s each on 16 vCPUs (AMD EPYC).", "r²SCAN+rVV10 relaxation of the gas at a site, in VASP, 10 runs (109 atoms): 119 to 276 s each on 16 vCPUs (AMD EPYC, Intel Xeon).", "r²SCAN+rVV10 search for the saddle at a top, in VASP, 40 runs (109 atoms): 245 to 1,653 s each on 16 vCPUs (AMD EPYC, Intel Xeon).", "r²SCAN+rVV10 relaxations from both sides of the highest top, in VASP, 5 runs (109 atoms): 918 to 1,851 s each on 16 vCPUs (AMD EPYC).", "single points in r²SCAN+rVV10, in VASP, 10 runs (108 atoms): 153 to 415 s each on 16 vCPUs (AMD EPYC, Intel Xeon).", "r²SCAN+rVV10 vibrations of the gas in the held film, in VASP, 10 runs (109 atoms): 227 to 424 s each on 16 vCPUs (AMD EPYC, Intel Xeon)."]}